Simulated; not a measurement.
{"formula": "CeMgSn", "space_group": "Pnma", "property": "a calculation that gave no result", "of": {"calculation": "small strains"}, "method": {"name": "small strains, for the crystal as relaxed in r²SCAN", "program": "The DFT code for the ground state"}, "notes": ["The remaining notes are on the crystal's structure and ground state.", "r²SCAN leaves the 4f electron of trivalent Ce at the Fermi level, which can make an insulator a metal. A partly filled 4f shell has several states in r²SCAN, and a calculation can end in one that is up to 0.1 eV per atom above the lowest.", "r²SCAN can give a metal moments that are too large, or that the real one lacks, and can choose the wrong order."], "caution": "The crystal's structure or ground state is in some doubt; see the notes after the results.", "structure": {"cell": {"a": 7.879, "b": 4.646, "c": 9.079}, "sites": [["Ce", "4c", 0.0189, 0.25, 0.1769], ["Mg", "4c", 0.1529, 0.25, 0.5647], ["Sn", "4c", 0.2766, 0.25, 0.8812]], "relaxed_in": "r²SCAN", "starting_structure": "a calculated one from the Materials Project"}, "ground_state": {"method": "r²SCAN", "program": "dft", "energy_above_hull_meV_per_atom": 7, "magnetic_order": "ferromagnetic", "kind_of_order_is_decided_in_this_method": false}, "notes_on_the_results": {"notes": ["A strained cell's electrons did not reach self-consistency.", "The remaining notes are on the crystal's structure and ground state.", "The crystal lies 7 meV per atom above another structure of this formula, one from the Materials Project in space group Pnma, which starts out like this one and relaxes to a lower minimum.", "The lower structure of this formula is probably the crystal itself, calculated on other k-points, so the energy above the hull may be only their error."]}, "run_times": {"this_calculation": ["r²SCAN relaxation in a fixed cell for the elastic constants, with its SCF unconverged, 9 runs (12 atoms, 1,080 k-points, spin-polarised): 21 to 55 min each on 16 vCPUs (Intel Xeon), summing to 5.3 h.", "r²SCAN relaxation in a fixed cell for the elastic constants, 3 runs (12 atoms, 1,080 k-points, spin-polarised): from 31 min (5 steps) to 60 min (4 steps) on 16 vCPUs, summing to 2.3 h.", "Together these used 122 vCPU-hours."]}}